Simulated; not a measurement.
{"formula": "V(PO4)F", "space_group": "P-1", "property": "orbital make-up of the electronic states", "method": {"name": "r²SCAN+U (U = 1 eV on V), with Löwdin's projections of the states", "program": "our DFT code", "known_error": "In our tests on eleven compounds of Cr to Ni, VASP's U, which acts on other orbitals than our DFT code's, gave the d states 1 to 9 points more of the valence edge, in one made the lowest empty state another band's, and moved the d states' centre up by up to 0.4 eV and the anion's p down by up to 0.6 in the five where those were compared, while another choice of orbitals often changes a share by 10 to 60% of itself."}, "notes": ["Our DFT code projects the states on free atoms' orbitals, made orthogonal by Löwdin's method, and our own script averages over energy, so counts and shares are approximate.", "A shell's centre is the mean energy of the middle 80% of its filled states, over all its element's atoms, and its marks are the means around their 10% and 90% points. Its count includes its share of the bonds, so a formally empty shell has one too.", "What a shell has below the lowest energy that is counted, as in the 2s bands of N, O and F, is left out, so its count can be short.", "Energies are from the valence-band top, and states are counted down to −12 eV. A shell may have gaps between its marks, so its centre is a mean and needn't be a level. Weight in a distant band can pull a mark far out, and the centre too.", "The U lowers the filled states of the shell that it acts on and raises the empty ones, so these figures depend on its size.", "The shares of the highest filled and the lowest empty state are means over any states that are degenerate with them. Those within 0.3 eV can differ, since a flatter band nearby can outweigh that state.", "The rest of the states lies in shells that aren't named, such as most elements' outer s, or in no orbital, as between the atoms. Most metals' empty p shells aren't projected on, so their neighbours' counts and shares take in part of that weight.", "The remaining notes are on the crystal's structure and ground state.", "r²SCAN+U can choose the wrong magnetic order, or give one to a crystal that really has none.", "A U can give moments to a compound with one d electron that really has none, as it does the metal SrVO₃, and VO₂, whose ions really pair."], "caution": "The crystal's structure or ground state is in some doubt; see the notes after the results.", "structure": {"cell": {"a": 4.774, "b": 4.93, "c": 7.575, "alpha": 106.74, "beta": 91.8, "gamma": 113.82}, "sites": [["V", "1a", 0, 0, 0], ["V", "1b", 0, 0, 0.5], ["P", "2i", 0.3925, 0.7442, 0.196], ["O", "2i", 0.2409, 0.0863, 0.7707], ["O", "2i", 0.2524, 0.7943, 0.0315], ["O", "2i", 0.2762, 0.859, 0.3699], ["O", "2i", 0.2997, 0.3865, 0.1469], ["F", "2i", 0.2264, 0.3877, 0.519]], "relaxed_in": "r²SCAN+U (U = 1 eV on V)", "starting_structure": "a calculated one from the Alexandria database"}, "values": {"filled_shells": {"V 3d": {"electrons_per_atom": 2.8, "centre_eV": -3.69, "lower_mark_eV": -7.2, "upper_mark_eV": -0.4}, "P 3p": {"electrons_per_atom": 1.0, "centre_eV": -6.2, "lower_mark_eV": -7.3, "upper_mark_eV": -3.1}, "O 2p": {"electrons_per_atom": 5.0, "centre_eV": -3.92, "lower_mark_eV": -7.4, "upper_mark_eV": -1.5}, "F 2p": {"electrons_per_atom": 5.4, "centre_eV": -3.97, "lower_mark_eV": -5.7, "upper_mark_eV": -2.6}}, "shares_within_0.3_eV_of_the_valence_band_top_percent": {"V 3d": 52, "O 2p": 44, "F 2p": 1, "P 3p": 1, "the rest": 2}, "shares_within_0.3_eV_of_the_conduction_band_bottom_percent": {"V 3d": 77, "O 2p": 19, "P 3p": 2, "F 2p": 1, "the rest": 2}, "shares_of_the_highest_filled_state_percent": {"O 2p": 50, "V 3d": 46, "F 2p": 1, "the rest": 2}, "shares_of_the_lowest_empty_state_percent": {"V 3d": 81, "O 2p": 14, "P 3p": 3, "the rest": 2}, "other_spins_edge_below_the_valence_band_top_eV": 0.9, "other_spins_edge_above_the_conduction_band_bottom_eV": 0.88, "top_and_bottom_have_opposite_spins": false}, "ground_state": {"method": "r²SCAN+U", "program": "our DFT code", "energy_above_hull_meV_per_atom": 86, "magnetic_order": "ferromagnetic", "kind_of_order_is_decided_in_this_method": false}, "notes_on_the_results": {"notes": ["The remaining notes are on the crystal's structure and ground state.", "The crystal lies 86 meV per atom above another structure of this formula, one from the Materials Project in space group C2/c.", "The magnetic order is undecided, since the lowest states are too close to rank with confidence.", "The gap depends on the order: in r²SCAN+U and on the same k-points, another state, with opposed spins and no net moment, has a gap that is 0.19 eV wider.", "The electrons with a U may settle in several states, and this is the lowest that a search found in this cell."]}, "run_times": {"this_property": ["Our DFT code, r²SCAN+U single point with density of states (14 atoms, 196 k-points, 1,352-point k-mesh for the density of states, spin-polarised): 75 s on 16 vCPUs (AMD EPYC)."]}}